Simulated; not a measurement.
{"formula": "SrZn2Ge2", "space_group": "P4/nmm", "property": "electric field gradients and quadrupole couplings", "method": {"name": "r²SCAN", "program": "dft", "known_error": "In our tests on 74 crystals, 83 quadrupole couplings of various elements lay typically 10% from the measured ones, and within 25% four times in five, though small ones can be far off."}, "notes": ["The gradients are for atoms at rest. Vzz is the tensor's principal value of largest size. A coupling is the size of eQVzz/h, for the isotope's tabulated quadrupole moment Q (Stone, IAEA, INDC(NDS)-0833, 2021). A site's number counts its element's sites in the structure's order."], "caution": "Some of these results are doubtful; see the notes after them.", "structure": {"origin_choice": 2, "cell": {"a": 4.361, "c": 10.622}, "sites": [["Sr", "2c", 0.25, 0.25, 0.2491], ["Zn", "2a", 0.75, 0.25, 0], ["Zn", "2c", 0.25, 0.25, 0.6328], ["Ge", "2b", 0.75, 0.25, 0.5], ["Ge", "2c", 0.25, 0.25, 0.8664]], "relaxed_in": "r²SCAN", "starting_structure": "a calculated one from the Alexandria database"}, "values": {"sites": {"Sr": {"Vzz_1e21_V_per_m2": 2.05, "asymmetry": 0.0, "isotope": "87Sr", "quadrupole_coupling_size_MHz": 15.1, "highest_NQR_line_MHz": 2.52}, "Zn1": {"Vzz_1e21_V_per_m2": -2.27, "asymmetry": 0.0, "Vzz_axis": "along c", "isotope": "67Zn", "quadrupole_coupling_size_MHz": 6.7, "highest_NQR_line_MHz": 2.01}, "Zn2": {"Vzz_1e21_V_per_m2": -2.79, "asymmetry": 0.0, "Vzz_axis": "along c (towards a neighbouring Ge)", "isotope": "67Zn", "quadrupole_coupling_size_MHz": 8.22, "highest_NQR_line_MHz": 2.47}, "Ge1": {"Vzz_1e21_V_per_m2": -13.5, "asymmetry": 0.0, "isotope": "73Ge", "quadrupole_coupling_size_MHz": 64.2, "highest_NQR_line_MHz": 10.7}, "Ge2": {"Vzz_1e21_V_per_m2": -0.19, "asymmetry": 0.0, "isotope": "73Ge", "quadrupole_coupling_size_MHz": 0.912, "highest_NQR_line_MHz": 0.152}}}, "ground_state": {"method": "r²SCAN", "program": "dft", "energy_above_hull_meV_per_atom": 0, "magnetic_order": "none"}, "notes_on_the_results": {"notes": ["At Sr, Ge1 and Ge2, a coarser mesh of k-points may change the gradient by up to a quarter, or by 0.04 × 10²¹ V/m² where it is small."]}, "run_times": {"this_property": ["r²SCAN single point with electric field gradients, 2 runs (10 atoms): 8 s (968 k-points) and 11 s (1,960 k-points) on 16 vCPUs (AMD EPYC)."]}}